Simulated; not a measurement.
{"formula": "Cd2TeSe", "space_group": "P-4m2", "property": "point defect", "of": {"defect": "Te vacancy"}, "method": {"name": "DD-RSH-CAM supercell at one k-point, with the atoms held where r²SCAN+rVV10 left them after a search in PBEsol, and corrected for its size", "program": "VASP 6.6.1, with our DFT code for the band gap and the permittivities, and pydefect 0.10.1 for the correction", "known_error": "Seven anion vacancies' levels were 0.2 eV from measured ones on average."}, "notes": ["Charges from +2 to 0 were calculated, in a supercell of 48 atoms whose images lie 11.8 Å apart. There, at one mean-value k-point, away from Γ, VASP relaxed seven defect structures with PBEsol, and then, with r²SCAN+rVV10, the best at each charge that the defect held. A relaxation stops, often at its first step in the second functional, once it is predicted to gain under 4 meV more in the first or 8 meV in the second, and that gain is counted. One that runs out of steps may have up to 50 meV left. The size correction (after Kumagai and Oba) uses a static permittivity of 10.3 to 10.4 by axis.", "The remaining notes are on the crystal's structure and ground state.", "Without spin–orbit coupling, a narrow gap in r²SCAN+rVV10 of a compound of Sb, Te, Hg or Tl can be too wide as well as too narrow.", "With spin–orbit coupling a gap in r²SCAN+rVV10 is usually too narrow, so it needn't be nearer the real one than the gap without."], "caution": "Some of these results are doubtful; see the notes after them.", "values": {"host_band_gap_eV": 1.76, "stable_charges": [2, 0], "further_charges_may_be_stable": true, "transition_levels": [{"charges": "+2/0", "above_valence_band_eV": 1.14, "below_conduction_band_eV": 0.63}]}, "structure": {"cell": {"a": 4.47, "c": 6.284}, "sites": [["Cd", "2g", 0, 0.5, 0.2679], ["Te", "1a", 0, 0, 0], ["Se", "1c", 0.5, 0.5, 0.5]], "relaxed_in": "r²SCAN+rVV10", "starting_structure": "a calculated one from the Materials Project"}, "ground_state": {"method": "r²SCAN+rVV10", "program": "our DFT code", "energy_above_hull_meV_per_atom": 15, "magnetic_order": "none"}, "notes_on_the_results": {"notes": ["VASP then ran DD-RSH-CAM on three of the defect's structures and on the perfect cell, with the atoms held. Those are the states that were stable in r²SCAN or might become so, and the hybrid hasn't tested any other charge. The valence-band top is the perfect cell's highest level, moved by r²SCAN's step from its k-point to the true top, and the gap of 1.8 eV is DD-RSH-CAM's by our DFT code. These values leave out spin–orbit coupling, which narrows the ground state's gap by 0.22 eV. DD-RSH-CAM's share of exact exchange falls from 100% at short range to 14% at long range, which is the inverse of the crystal's electronic permittivity, and is half way between at 0.4 Å.", "As the Fermi level rises through the gap, the defect's charge goes from +2 to 0. (+2/0) lies 1.14 eV above the valence-band top and 0.63 eV below the conduction-band bottom. It takes more than one electron at once (negative U), and there the charge +1 lies 0.37 eV higher. No negative state was found to be stable in the gap.", "Counting from the valence-band top, the study from r²SCAN+rVV10's energies, in HSE06's gap of 1.4 eV, has (+2/0) at 0.73 eV. That puts (+2/0) 0.62 eV below HSE06's conduction-band bottom.", "At a charge of +2, its 4 nearest Cd (at first 2.80 Å away) move about 0.55 Å outwards. At a charge of 0, its 4 nearest Cd (at first 2.80 Å away) move by up to 0.5 Å outwards and 0.8 Å inwards.", "No run was made at a negative charge, since the search stops where PBEsol shows no level of the defect's own for more electrons, so such a state isn't ruled out."]}, "run_times": {"this_property": ["Our DFT code, r²SCAN DFPT permittivity and Born charges with their ground state (4 atoms, 245 k-points, 1,296-point k-mesh for the density and further k-points of its own for the field's response): 49 s on 4 vCPUs (Intel Xeon 6975P-C).", "Our DFT code, RPA@r²SCAN dielectric matrix at one q-point with its ground state (4 atoms, 4 k-points, 1,127 empty bands, 150 eV screening cutoff): 8 s on 16 vCPUs (AMD EPYC).", "Our DFT code, DD-RSH-CAM single point (4 atoms, 108 k-points): 25 s on 16 vCPUs (AMD EPYC).", "Our DFT code, r²SCAN single point, 2 runs (4 atoms): 7 s (72 k-points) and 9 s (294 k-points) on 4 vCPUs (AMD EPYC).", "Our DFT code, r²SCAN single point with band energies, 3 runs (4 atoms, 245 k-points): from 7 s (bands at 3 k-points) to 16 s (bands at 100 k-points) on 4 vCPUs (AMD EPYC), summing to 33 s.", "Our DFT code, HSE06 single point (4 atoms, 108 k-points): 19 s on 16 vCPUs (AMD EPYC).", "Our DFT code, r²SCAN DFPT Γ-point phonons, permittivity and Born charges with their ground state (4 atoms, 245 k-points, 1,296-point k-mesh for the density and further k-points of its own for the field's response): 25 s on 16 vCPUs (AMD EPYC).", "pydefect, finite-size charge corrections, 8 runs: 2 s each on 4 vCPUs, summing to 16 s.", "Its runs, timed or not, include those on the perfect crystal, and the semilocal search for the defect's structures."]}}